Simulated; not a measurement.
{"property": "XPS core-level shifts at a defect", "host": "bulk 2H-MoS₂", "formula": "MoS2", "space_group": "P6_3/mmc", "defect": "Cl on a site of S next to N on a site of S", "symbol": "Cl_S–N_S(0)", "charge": 0, "series": ["Core-level shifts of N in bulk 2H-MoS₂", "Core-level shifts of Cl in bulk 2H-MoS₂", "Core-level shifts of the host's atoms around a guest on a site of S next to N on a site of S in bulk 2H-MoS₂"], "method": "Every value is calculated by DFT, and not measured, in the plane-wave PAW program VASP 6.6.1. The cell has 120 sites, on the measured lattice (Physical Review B 65, 0921051, 2002), with one mean-value k-point, a cutoff of 410 eV and the PAW files Cl_GW, Mo_sv, N and S_GW. The start is the lowest state of this charge in an earlier search of many sites, shapes and spins, in r²SCAN and HSE06. Its relaxation is in the meta-GGA r²SCAN, as a closed shell. That state's bonds, charges and core levels are used to choose at most three atoms, within 5.5 Å of the defect. On that structure, r²SCAN, the screened hybrid HSE06 and the GGA PBEsol give each one's binding energy as the difference of two total energies (ΔSCF), without and with a whole core hole. Its electron leaves the cell, the valence electrons relax, and the atoms and the other core electrons are held. The hole has no spin, and there is no spin–orbit coupling. Such an energy holds a constant of the PAW file, so only its shift is given, from a reference in the same supercell. Our own code aligns each cell with the perfect one by its far atoms' core levels, and takes out the potential of a charged defect's images, as Kumagai and Oba's point charges (Phys. Rev. B 89, 195205) in the crystal's calculated static permittivity. Bader charges are from critic2, with the smooth valence density summed in the whole density's basins, so they can differ from all-electron ones. The warm-ups start from neutral atoms' density, which in a charged cell draws a harmless warning from VASP's mixer (BRMIX).", "definitions": "A positive shift is to a higher binding energy. It's that between two peaks of one sample, with one Fermi level, in the limit of few defects. A defect that moves the Fermi level also moves all the peaks together, which isn't counted. A charged defect's own potential is counted, with no screening by free carriers or by a nearby defect of the other sign. The initial-state part is from the Kohn–Sham core level in the ground state, and the screening part is the rest, which is negative where the electrons screen the hole better than at the reference. The final state is the one that an SCF with a closed shell reached, and there are no satellites, widths or intensities. Few atoms lie beside a dilute defect, so a shift doesn't show that its peak could be seen. A small v is a vacancy.", "lab_check": "This method missed its lab check, whose mark was a mean miss of 25%. On 36 shifts of a host's atom with one or two known bonds changed, r²SCAN's mean miss was 0.63 eV, or 56% of the measured shifts' mean size (59% in HSE06 and 52% in PBEsol). Of the 34 that were measured at 0.3 eV or more, it gave 33 the right sign and 1 almost no shift, but it gave the smaller shift of Si–H in silicon the wrong sign. All are lines of O, C, Si, Ge or As, so no metal's line was checked, and none was measured at a lone defect in a bulk crystal. They are of the same bond at a surface, at an interface or in a film, where its strain, screening and charge differ. Our shift was too large in 13 of the 14 where our defect was charged (mostly O–H), and too small in 15 of the 22 where it was neutral. On 6 shifts between two forms of a guest, mostly in heavily doped or implanted samples, r²SCAN's mean miss was 2.55 eV (89%), with every sign right. Most of that miss is from two shifts in SiO₂ between forms of opposite charge, which it made about 2.5 times too large.", "known_error": "In our tests in r²SCAN, a cell about twice as large moved 35 shifts at 16 charged defects by a mean 0.02 eV (1.5% of their mean size) and at most 0.08, and 12 shifts at 6 neutral ones by a mean 0.04 eV (6%) and at most 0.15, at a deep defect in silicon. A cutoff of 600 eV with harder PAW files for the light elements moved 20 shifts by a mean 0.01 eV (0.7%). Like atoms' core levels in the perfect cells differ by up to 0.04 eV, and mostly by under 0.01, so a shift of under 0.1 eV means little. Searching 61 defects again, with three times the random moves, found a lower state at 7 of their 183 stable charges (4%).", "notes": ["In our test on one pair of gas molecules, the frozen core of this PAW file for Mo made the Mo 3d shift 7% larger than all-electron ΔSCF's in PySCF."], "lines": [{"line": "N 1s", "atom": "N1", "which": "the defect's own N", "neighbours_in_r²SCAN": "3 Mo at 1.99 to 2.00 Å", "Bader_charge_in_r²SCAN_e": -1.15, "against": "the line of N_S(-1) in the same crystal", "shift_eV": {"r²SCAN": 0.63, "HSE06": 0.64, "PBEsol": 0.6}, "agreement_between_methods": "The three methods agree on the sign. They span 0.04 eV, or 6% of their mean size.", "parts_in_r²SCAN_eV": {"initial_state": 0.6, "screening": 0.03}, "alignment_and_images_included_in_r²SCAN_eV": 0.26, "reference_sites_in_r²SCAN": [{"neighbours": "3 Mo at 2.02 Å", "Bader_charge_e": -1.12}]}, {"line": "Cl 2p", "atom": "Cl2", "which": "the defect's own Cl", "neighbours_in_r²SCAN": "3 Mo at 2.52 Å, 1 N at 2.75 Å and 6 S at 3.18 to 3.19 Å", "Bader_charge_in_r²SCAN_e": -0.49, "against": "the line of Cl_S(+1) in the same crystal", "shift_eV": {"r²SCAN": -0.92, "HSE06": -0.95, "PBEsol": -0.91}, "agreement_between_methods": "The three methods agree on the sign. They span 0.04 eV, or 4% of their mean size.", "parts_in_r²SCAN_eV": {"initial_state": -0.87, "screening": -0.05}, "alignment_and_images_included_in_r²SCAN_eV": -0.31, "reference_sites_in_r²SCAN": [{"neighbours": "3 Mo at 2.47 Å and 1 S at 3.15 Å", "Bader_charge_e": -0.49}]}, {"line": "Mo 3d", "atom": "Mo5", "which": "the Mo whose bonds the defect changes most, or one of several such, which is on or near a site of its own, 2.0 Å from the nearest part of the defect", "neighbours_in_r²SCAN": "1 N at 2.00 Å, 4 S at 2.40 Å and 1 Cl at 2.52 Å", "Bader_charge_in_r²SCAN_e": 1.42, "against": "the line of Mo in the perfect crystal", "shift_eV": {"r²SCAN": 0.26, "HSE06": 0.29, "PBEsol": 0.24}, "agreement_between_methods": "The three methods agree on the sign. They span 0.05 eV, or 19% of their mean size.", "parts_in_r²SCAN_eV": {"initial_state": 0.27, "screening": -0.01}, "alignment_and_images_included_in_r²SCAN_eV": -0.06, "reference_sites_in_r²SCAN": [{"neighbours": "6 S at 2.40 Å", "Bader_charge_e": 1.26}]}], "structure_in_r²SCAN": {"shape": "One N lies 0.64 Å from a 3-fold site of S, with 3 Mo at 1.99 to 2.00 Å. One Cl lies on a 3-fold site of S, with 3 Mo at 2.52 Å, 1 N at 2.75 Å and 6 S at 3.18 to 3.19 Å. Those two atoms are 2.75 Å apart.", "largest_force_eV_per_Å": 0.02, "triplet_above_the_closed_shell_at_this_structure_and_k_point_eV": 1.09, "nearest_and_most_shifted_atoms": {"columns": "atom, x, y and z (Å from the defect's middle), Bader charge (e), and initial-state shift (eV; Cl 2p, Mo 3d, N 1s and S 2p) from its own site in the perfect crystal, or for one of the defect's own atoms from its reference", "rows": ["N1 -0.001 -0.001 -1.377 -1.15 +0.60", "Cl2 0.001 0.001 1.377 -0.49 -0.87", "Mo3 -1.520 0.877 -0.429 +1.41 +0.27", "Mo4 -0.001 -1.755 -0.427 +1.42 +0.27", "Mo5 1.520 0.877 -0.428 +1.42 +0.27", "S6 1.572 2.671 -2.017 -0.62 +0.01", "S7 1.528 -2.698 -2.016 -0.62 +0.01", "S8 -1.573 2.672 -2.018 -0.62 +0.01", "S9 -1.529 -2.700 -2.016 -0.62 +0.01", "S10 -3.104 0.026 -2.017 -0.62 +0.00", "S11 3.104 0.026 -2.017 -0.62 +0.01", "S12 1.595 2.740 1.084 -0.64 +0.01", "S13 -1.597 2.741 1.084 -0.64 +0.01", "S14 1.576 -2.752 1.084 -0.64 +0.01", "S15 3.173 0.012 1.084 -0.64 +0.01", "S16 -1.577 -2.753 1.084 -0.64 +0.01", "Mo17 3.174 3.651 -0.478 +1.25 -0.04", "Mo18 1.574 -4.576 -0.478 +1.25 -0.04", "Mo19 -3.173 3.654 -0.479 +1.25 -0.04", "Mo20 -4.754 0.925 -0.478 +1.25 -0.04", "Mo21 4.755 0.923 -0.478 +1.25 -0.04"]}, "references": {"Cl_S(+1)": "One Cl lies on a 3-fold site of S, with 3 Mo at 2.47 Å and 1 S at 3.15 Å.", "N_S(-1)": "One N lies 0.54 Å from a 3-fold site of S, with 3 Mo at 2.02 Å."}, "primitive_cell_Å": ["3.1690 0.0000 0.0000", "-1.5845 2.7444 0.0000", "0.0000 0.0000 12.3240"], "supercell_matrix": [[4, 0, 0], [0, -1, -1], [3, 5, 0]], "nearest_image_Å": 12.7}, "run_times": ["r²SCAN relaxation in VASP, with core levels and a triplet's single point, 3 runs (120 atoms): 518 to 1,124 s each on 16 vCPUs (AMD EPYC, Intel Xeon).", "r²SCAN relaxation of the perfect cell in VASP, with core levels (120 atoms): 295 s on 16 vCPUs (AMD EPYC).", "r²SCAN single point in VASP, and its Bader charges in critic2, 4 runs (120 atoms): 225 to 639 s each on 16 vCPUs (AMD EPYC, Intel Xeon).", "r²SCAN single points without a core hole and with each, in VASP, from a semilocal warm-up, 5 runs (120 atoms): 392 to 1,148 s each on 16 vCPUs (AMD EPYC, Intel Xeon).", "HSE06 single point without a core hole, in VASP, from a semilocal warm-up, 4 runs (120 atoms): 1,123 to 1,310 s each on 16 vCPUs (AMD EPYC).", "HSE06 single point with a core hole, in VASP, from a semilocal warm-up, 7 runs (120 atoms): 1,011 to 1,868 s each on 16 vCPUs (AMD EPYC, Intel Xeon).", "PBEsol single points without a core hole and with each, in VASP, from a semilocal warm-up, 5 runs (120 atoms): 191 to 527 s each on 16 vCPUs (AMD EPYC, Intel Xeon).", "PBEsol single point without a core hole, in VASP, from a semilocal warm-up (120 atoms): 118 s on 16 vCPUs (AMD EPYC)."]}